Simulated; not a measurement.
{"formula": "SrPrCuSe3", "space_group": "Pnma", "property": "refractive index and optical absorption", "method": {"name": "r²SCAN+rVV10 by independent particles, moved to HSE06's gap, without excitons, local fields, phonons or spin–orbit coupling", "program": "our DFT code", "known_error": "We have no test with 4f electrons held in the core, and in our tests on 54 other crystals with direct gaps over 1.2 eV, it missed the refractive index measured below the gap by 3% on average."}, "notes": ["The 4f electrons of Pr are held in the core, so every transition from or to them is missing, and the real crystal can absorb light below these onsets.", "The onsets share the error of HSE06's gap. In our tests on 80 compounds of Cu or Ag, HSE06 missed the measured gap by 0.35 eV on average, and was usually too narrow.", "The remaining notes are on the crystal's structure and ground state.", "Pr is calculated as trivalent, with its 4f electrons held in the core, so their moment and levels are left out. Its PAW file is pslibrary's, regenerated with an added f projector that was set by agreement with VASP.", "r²SCAN+rVV10 puts Cu's and Ag's filled d levels too high, so such a compound's gap is typically 0.6 to 1.1 eV too narrow, and can close."], "caution": "Some of these results are doubtful; see the notes after them.", "structure": {"cell": {"a": 11.037, "b": 4.149, "c": 13.436}, "sites": [["Sr", "4c", 0.2138, 0.25, 0.0017], ["Pr", "4c", 0.4825, 0.25, 0.7655], ["Cu", "4c", 0.2657, 0.25, 0.2787], ["Se", "4c", 0.1033, 0.25, 0.4025], ["Se", "4c", 0.2395, 0.25, 0.672], ["Se", "4c", 0.4482, 0.25, 0.3841]], "relaxed_in": "r²SCAN+rVV10", "starting_structure": "a calculated one from the Materials Project"}, "values": {"refractive_index_at_long_wavelengths": 2.6, "electronic_permittivity": 6.75, "refractive_index_at_589_nm": 2.87, "refractive_index_at_589_nm_by_polarisation": {"along a": 2.88, "along b": 2.88, "along c": 2.84}, "birefringence_at_long_wavelengths": 0.084, "birefringence_at_589_nm": 0.044, "abbe_number": null, "onset_of_direct_absorption_at_1_per_μm_eV": 2.27, "onset_above_band_gap_eV": 0.47, "onset_of_direct_absorption_at_10_per_μm_eV": 3.33, "direct_absorption_at_589_nm_per_μm": 0.22, "efficiency_of_an_ideal_solar_cell_0.5_μm_thick_by_direct_absorption_percent": 13.9}, "ground_state": {"method": "r²SCAN+rVV10", "program": "our DFT code", "energy_above_hull_meV_per_atom": 0, "magnetic_order_without_4f_moments": "none"}, "notes_on_the_results": {"notes": ["Every transition is moved up by 0.57 eV, which makes the least direct gap 1.79 eV, as in HSE06. That is also its band gap.", "The transition across r²SCAN+rVV10's least direct gap, at Γ, is forbidden or nearly so: its Kane energy 2|p|²/m is under 0.01 eV. The first transition at that point whose mean Kane energy is 1 eV or more lies 1.35 eV higher.", "Direct absorption that is under 1 per μm, but can still matter in a thick piece, begins at the least direct gap of 1.79 eV.", "Some polarisation reaches 1 per μm at 2.24 eV, and at 2.53 eV all of them do, a spread of 0.29 eV. By axis, it is first reached at 2.53 eV along a, 2.40 eV along b and 2.24 eV along c.", "Up to 9 eV, the mean ε₂, smoothed by 0.1 eV, has peaks of 11 at 4.0 eV, 8.9 at 6.2 eV and 8.6 at 7.3 eV.", "Light of 589 nm lies above the direct gap, so the index there is the real part of a complex one, which we haven't tested and which can change fast with the wavelength. The mean index rises by 0.2124 from 656 to 486 nm, for an Abbe number of 8.8, which doesn't count, since the crystal absorbs at or near those wavelengths.", "Sunlight (AM1.5G) offers 19.8 mA/cm² above the band gap of 1.79 eV, of which a film 500 nm thick on a mirror, with no reflection at its front, absorbs 10.2. With only the radiative loss of a perfect absorber with that gap, a film's efficiency would be 13.9%."]}, "run_times": {"this_property": ["Our DFT code, HSE06 single point with band energies (24 atoms, 24 k-points, bands at 4 k-points): 6.9 min on 32 vCPUs (AMD EPYC).", "Our DFT code, r²SCAN+rVV10 single point with independent-particle optics (24 atoms, 32 k-points, 327 bands, k·p interpolation between the k-points): 4.5 min on 4 vCPUs (AMD EPYC).", "Our DFT code, r²SCAN+rVV10 single point with independent-particle optics (24 atoms, 32 k-points, 1 k-point for the optics, 76 empty bands): 43 s on 16 vCPUs (Intel Xeon).", "Together these used 4.2 vCPU-hours."]}}